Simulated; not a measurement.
{"material": "amorphous La₀.₇Mg₀.₃O₁.₃₅ on 4H-SiC", "family": "amorphous insulators on GaN and silicon carbide", "design": {"channel": "4H-SiC", "host": "La", "guest": "Mg", "share": 0.3, "nitrogen": 0}, "what": "one periodic stack of amorphous La₀.₇Mg₀.₃O₁.₃₅ and 4H-SiC(0001), with two interfaces", "formula": "La28Mg12C120H24O66Si120", "method": "Quenched from the melt with the learned potential PET-MAD, and partly relaxed in r²SCAN with the channel's inner planes held. The barriers use this stack's line-up, HSE06 edges for the channel, and dielectric-dependent PBE0 edges for the vibrating glass. The channel is two mirrored halves, whose backs are capped with hydrogen and face each other across a gap.", "check_against_measurements": {"summary": "Barriers for holes were compared with 18 photoemission values from three groups, mostly of simple oxides on GaN. A change of insulator within one group's values was 0.63 eV off, against 1.03 eV for predicting no change, but among the metal oxides alone it was hardly better than predicting no change. Barriers for electrons failed the same check (1.6 eV off, no better than no change), and oxynitrides, the interface's own dipole and the other properties are unchecked.", "properties": {"barrier for holes": {"bar": "missed, with an error in a change of 0.63 eV, where 0.5 was allowed and predicting no change gives 1.03", "least_change_taken_as_resolved": "0.65 eV"}}, "failed": {"barrier for electrons": "an error in a change of 1.63 eV, against a bar of 0.50 and 1.60 for predicting no change"}}, "known_limit": "Against 12 measured cases on GaN and SiC, ten of this method's conduction edges were within about 0.8 eV, as often high as low. MgO's was about 3 eV too low, and that of an oxide of Al and Ti 1.5 eV too high. So a change in the barrier for electrons between insulators was no better than predicting none.", "caveats": ["By our own rule, a cell is partly crystallised if its cations' strongest Bragg peak is over half a perfect crystal's. Glassy ones have 0.15 to 0.4 of it, and some lie between.", "The hybrid's gaps of these glasses can miss those of real films by about 2 eV either way. Silica's is 9.9 eV against a measured 8.9 (Afanas'ev and Stesmans, 2000), and MgO's barriers on GaN are 2.3 eV for holes and 0.1 for electrons, against a measured 1.2 and 2.8 (Supardan and colleagues, 2019)."], "quench_ps": 13.8, "partly_crystallised": false, "strongest_bragg_peak_of_the_cations": 0.242, "barriers_ev": {"electrons": -0.611, "holes": 2.662}, "r2scan_gap_at_one_k_point_ev": 1.941, "largest_force_left_ev_angstrom": 0.148, "structure_from_learned_potential": {"lattice_angstrom": [[9.228, 5.328, 0.0], [-9.228, 5.328, 0.0], [0.0, 0.0, 46.557]], "sites_fractional": [["Si", 0.0015, 0.5044, 0.5884], ["Si", 0.1712, 0.8367, 0.5882], ["Si", 0.996, 0.994, 0.5893], ["Si", 0.1621, 0.3305, 0.5887], ["Si", 0.3343, 0.6693, 0.5885], ["Si", 0.3299, 0.1659, 0.5892], ["Si", 0.4941, 0.4974, 0.5887], ["Si", 0.6646, 0.8314, 0.59], ["Si", 0.5023, 0.0023, 0.589], ["Si", 0.6675, 0.3353, 0.5877], ["Si", 0.8281, 0.6635, 0.588], ["Si", 0.8341, 0.1655, 0.5878], ["C", 0.1681, 0.6687, 0.5749], ["C", 0.3359, 0.0029, 0.5751], ["C", 0.1626, 0.1639, 0.5755], ["C", 0.3296, 0.499, 0.5753], ["C", 0.5011, 0.8351, 0.5755], ["C", 0.4981, 0.3329, 0.5756], ["C", 0.6622, 0.6648, 0.5754], ["C", 0.8313, 0.9969, 0.5755], ["C", 0.6674, 0.1674, 0.575], ["C", 0.8335, 0.5009, 0.5745], ["C", 0.9992, 0.8301, 0.5755], ["C", 0.9991, 0.3349, 0.5751], ["Si", 0.1669, 0.667, 0.5344], ["Si", 0.3339, 0.0006, 0.5346], ["Si", 0.1658, 0.166, 0.5348], ["Si", 0.3326, 0.4998, 0.5346], ["Si", 0.5004, 0.8338, 0.5348], ["Si", 0.4995, 0.3332, 0.5347], ["Si", 0.6656, 0.6664, 0.5347], ["Si", 0.8328, 0.9991, 0.5348], ["Si", 0.6666, 0.1665, 0.5345], ["Si", 0.8335, 0.5002, 0.5343], ["Si", 0.9999, 0.8328, 0.5347], ["Si", 0.9999, 0.3337, 0.5345], ["C", 0.1667, 0.5, 0.5211], ["C", 0.3333, 0.8333, 0.5211], ["C", 0.1667, 1.0, 0.5211], ["C", 0.3333, 0.3333, 0.5211], ["C", 0.5, 0.6667, 0.5211], ["C", 0.5, 0.1667, 0.5211], ["C", 0.6667, 0.5, 0.5211], ["C", 0.8333, 0.8333, 0.5211], ["C", 0.6667, 1.0, 0.5211], ["C", 0.8333, 0.3333, 0.5211], ["C", 0.0, 0.6667, 0.5211], ["C", 0.0, 0.1667, 0.5211], ["Si", 0.1667, 0.5, 0.4805], ["Si", 0.3333, 0.8333, 0.4805], ["Si", 0.1667, 1.0, 0.4805], ["Si", 0.3333, 0.3333, 0.4805], ["Si", 0.5, 0.6667, 0.4805], ["Si", 0.5, 0.1667, 0.4805], ["Si", 0.6667, 0.5, 0.4805], ["Si", 0.8333, 0.8333, 0.4805], ["Si", 0.6667, 1.0, 0.4805], ["Si", 0.8333, 0.3333, 0.4805], ["Si", 0.0, 0.6667, 0.4805], ["Si", 0.0, 0.1667, 0.4805], ["C", 0.1667, 0.6667, 0.4669], ["C", 0.3333, 0.0, 0.4669], ["C", 0.1667, 0.1667, 0.4669], ["C", 0.3333, 0.5, 0.4669], ["C", 0.5, 0.8333, 0.4669], ["C", 0.5, 0.3333, 0.4669], ["C", 0.6667, 0.6667, 0.4669], ["C", 0.8333, 0.0, 0.4669], ["C", 0.6667, 0.1667, 0.4669], ["C", 0.8333, 0.5, 0.4669], ["C", 0.0, 0.8333, 0.4669], ["C", 0.0, 0.3333, 0.4669], ["Si", 0.1667, 0.6667, 0.4264], ["Si", 0.3333, 0.0, 0.4264], ["Si", 0.1667, 0.1667, 0.4264], ["Si", 0.3333, 0.5, 0.4264], ["Si", 0.5, 0.8333, 0.4264], ["Si", 0.5, 0.3333, 0.4264], ["Si", 0.6667, 0.6667, 0.4264], ["Si", 0.8333, 0.0, 0.4264], ["Si", 0.6667, 0.1667, 0.4264], ["Si", 0.8333, 0.5, 0.4264], ["Si", 0.0, 0.8333, 0.4264], ["Si", 0.0, 0.3333, 0.4264], ["C", 1.0, 0.5, 0.413], ["C", 0.1667, 0.8333, 0.413], ["C", 0.0, 0.0, 0.413], ["C", 0.1667, 0.3333, 0.413], ["C", 0.3333, 0.6667, 0.413], ["C", 0.3333, 0.1667, 0.413], ["C", 0.5, 0.5, 0.413], ["C", 0.6667, 0.8333, 0.413], ["C", 0.5, 1.0, 0.413], ["C", 0.6667, 0.3333, 0.413], ["C", 0.8333, 0.6667, 0.413], ["C", 0.8333, 0.1667, 0.413], ["Si", 1.0, 0.5, 0.3723], ["Si", 0.1667, 0.8333, 0.3723], ["Si", 0.0, 0.0, 0.3723], ["Si", 0.1667, 0.3333, 0.3723], ["Si", 0.3333, 0.6667, 0.3723], ["Si", 0.3333, 0.1667, 0.3723], ["Si", 0.5, 0.5, 0.3723], ["Si", 0.6667, 0.8333, 0.3723], ["Si", 0.5, 1.0, 0.3723], ["Si", 0.6667, 0.3333, 0.3723], ["Si", 0.8333, 0.6667, 0.3723], ["Si", 0.8333, 0.1667, 0.3723], ["C", 0.1667, 0.6667, 0.3587], ["C", 0.3333, 0.0, 0.3587], ["C", 0.1667, 0.1667, 0.3587], ["C", 0.3333, 0.5, 0.3587], ["C", 0.5, 0.8333, 0.3587], ["C", 0.5, 0.3333, 0.3587], ["C", 0.6667, 0.6667, 0.3587], ["C", 0.8333, 0.0, 0.3587], ["C", 0.6667, 0.1667, 0.3587], ["C", 0.8333, 0.5, 0.3587], ["C", 0.0, 0.8333, 0.3587], ["C", 0.0, 0.3333, 0.3587], ["H", 0.1667, 0.6667, 0.3358], ["H", 0.3333, 0.0, 0.3358], ["H", 0.1667, 0.1667, 0.3358], ["H", 0.3333, 0.5, 0.3358], ["H", 0.5, 0.8333, 0.3358], ["H", 0.5, 0.3333, 0.3358], ["H", 0.6667, 0.6667, 0.3358], ["H", 0.8333, 0.0, 0.3358], ["H", 0.6667, 0.1667, 0.3358], ["H", 0.8333, 0.5, 0.3358], ["H", 0.0, 0.8333, 0.3358], ["H", 0.0, 0.3333, 0.3358], ["Si", 0.0024, 0.5029, 0.9986], ["Si", 0.1624, 0.8339, 0.0001], ["Si", 0.0002, 0.0106, 0.0015], ["Si", 0.1765, 0.3359, 0.0002], ["Si", 0.3369, 0.6659, 0.9993], ["Si", 0.3274, 0.1596, 0.0001], ["Si", 0.5037, 0.5065, 0.0003], ["Si", 0.6692, 0.8433, 0.0007], ["Si", 0.4912, 0.9939, 0.001], ["Si", 0.6616, 0.3314, 0.9979], ["Si", 0.8333, 0.6758, 0.9989], ["Si", 0.837, 0.1721, 0.999], ["C", 0.1679, 0.6681, 0.0125], ["C", 0.3289, 0.9972, 0.0145], ["C", 0.169, 0.1693, 0.0148], ["C", 0.3371, 0.5029, 0.0141], ["C", 0.4989, 0.8329, 0.0141], ["C", 0.4977, 0.3331, 0.0122], ["C", 0.6689, 0.6732, 0.0134], ["C", 0.8336, 0.007, 0.0145], ["C", 0.6646, 0.1665, 0.0119], ["C", 0.8318, 0.5024, 0.0109], ["C", 0.9984, 0.8381, 0.0133], ["C", 0.0049, 0.3373, 0.0124], ["Si", 0.167, 0.6667, 0.0536], ["Si", 0.3323, 0.9993, 0.0545], ["Si", 0.1673, 0.1673, 0.0546], ["Si", 0.334, 0.5006, 0.0543], ["Si", 0.4996, 0.8329, 0.0543], ["Si", 0.4996, 0.3331, 0.0535], ["Si", 0.6673, 0.6679, 0.054], ["Si", 0.8332, 0.0015, 0.0545], ["Si", 0.6664, 0.1668, 0.0534], ["Si", 0.8328, 0.5003, 0.0531], ["Si", 0.9995, 0.8339, 0.054], ["Si", 0.001, 0.334, 0.0535], ["C", 0.1667, 0.5, 0.0675], ["C", 0.3333, 0.8333, 0.0675], ["C", 0.1667, 1.0, 0.0675], ["C", 0.3333, 0.3333, 0.0675], ["C", 0.5, 0.6667, 0.0675], ["C", 0.5, 0.1667, 0.0675], ["C", 0.6667, 0.5, 0.0675], ["C", 0.8333, 0.8333, 0.0675], ["C", 0.6667, 1.0, 0.0675], ["C", 0.8333, 0.3333, 0.0675], ["C", 0.0, 0.6667, 0.0675], ["C", 0.0, 0.1667, 0.0675], ["Si", 0.1667, 0.5, 0.1082], ["Si", 0.3333, 0.8333, 0.1082], ["Si", 0.1667, 1.0, 0.1082], ["Si", 0.3333, 0.3333, 0.1082], ["Si", 0.5, 0.6667, 0.1082], ["Si", 0.5, 0.1667, 0.1082], ["Si", 0.6667, 0.5, 0.1082], ["Si", 0.8333, 0.8333, 0.1082], ["Si", 0.6667, 1.0, 0.1082], ["Si", 0.8333, 0.3333, 0.1082], ["Si", 0.0, 0.6667, 0.1082], ["Si", 0.0, 0.1667, 0.1082], ["C", 0.1667, 0.6667, 0.1217], ["C", 0.3333, 0.0, 0.1217], ["C", 0.1667, 0.1667, 0.1217], ["C", 0.3333, 0.5, 0.1217], ["C", 0.5, 0.8333, 0.1217], ["C", 0.5, 0.3333, 0.1217], ["C", 0.6667, 0.6667, 0.1217], ["C", 0.8333, 0.0, 0.1217], ["C", 0.6667, 0.1667, 0.1217], ["C", 0.8333, 0.5, 0.1217], ["C", 0.0, 0.8333, 0.1217], ["C", 0.0, 0.3333, 0.1217], ["Si", 0.1667, 0.6667, 0.1623], ["Si", 0.3333, 0.0, 0.1623], ["Si", 0.1667, 0.1667, 0.1623], ["Si", 0.3333, 0.5, 0.1623], ["Si", 0.5, 0.8333, 0.1623], ["Si", 0.5, 0.3333, 0.1623], ["Si", 0.6667, 0.6667, 0.1623], ["Si", 0.8333, 0.0, 0.1623], ["Si", 0.6667, 0.1667, 0.1623], ["Si", 0.8333, 0.5, 0.1623], ["Si", 0.0, 0.8333, 0.1623], ["Si", 0.0, 0.3333, 0.1623], ["C", 1.0, 0.5, 0.1756], ["C", 0.1667, 0.8333, 0.1756], ["C", 0.0, 0.0, 0.1756], ["C", 0.1667, 0.3333, 0.1756], ["C", 0.3333, 0.6667, 0.1756], ["C", 0.3333, 0.1667, 0.1756], ["C", 0.5, 0.5, 0.1756], ["C", 0.6667, 0.8333, 0.1756], ["C", 0.5, 1.0, 0.1756], ["C", 0.6667, 0.3333, 0.1756], ["C", 0.8333, 0.6667, 0.1756], ["C", 0.8333, 0.1667, 0.1756], ["Si", 1.0, 0.5, 0.2163], ["Si", 0.1667, 0.8333, 0.2163], ["Si", 0.0, 0.0, 0.2163], ["Si", 0.1667, 0.3333, 0.2163], ["Si", 0.3333, 0.6667, 0.2163], ["Si", 0.3333, 0.1667, 0.2163], ["Si", 0.5, 0.5, 0.2163], ["Si", 0.6667, 0.8333, 0.2163], ["Si", 0.5, 1.0, 0.2163], ["Si", 0.6667, 0.3333, 0.2163], ["Si", 0.8333, 0.6667, 0.2163], ["Si", 0.8333, 0.1667, 0.2163], ["C", 0.1667, 0.6667, 0.2299], ["C", 0.3333, 0.0, 0.2299], ["C", 0.1667, 0.1667, 0.2299], ["C", 0.3333, 0.5, 0.2299], ["C", 0.5, 0.8333, 0.2299], ["C", 0.5, 0.3333, 0.2299], ["C", 0.6667, 0.6667, 0.2299], ["C", 0.8333, 0.0, 0.2299], ["C", 0.6667, 0.1667, 0.2299], ["C", 0.8333, 0.5, 0.2299], ["C", 0.0, 0.8333, 0.2299], ["C", 0.0, 0.3333, 0.2299], ["H", 0.1667, 0.6667, 0.2529], ["H", 0.3333, 0.0, 0.2529], ["H", 0.1667, 0.1667, 0.2529], ["H", 0.3333, 0.5, 0.2529], ["H", 0.5, 0.8333, 0.2529], ["H", 0.5, 0.3333, 0.2529], ["H", 0.6667, 0.6667, 0.2529], ["H", 0.8333, 0.0, 0.2529], ["H", 0.6667, 0.1667, 0.2529], ["H", 0.8333, 0.5, 0.2529], ["H", 0.0, 0.8333, 0.2529], ["H", 0.0, 0.3333, 0.2529], ["O", 0.0007, 0.0353, 0.9671], ["Mg", 0.0201, 0.0466, 0.8134], ["La", 0.4909, 0.9505, 0.8583], ["O", 0.0364, 0.885, 0.6892], ["O", 0.7483, 0.2474, 0.6747], ["O", 0.8244, 0.2749, 0.9036], ["Mg", 0.3033, 0.2107, 0.7729], ["O", 0.4662, 0.9389, 0.8059], ["La", 0.2901, 0.7878, 0.9331], ["O", 0.0208, 0.7289, 0.7612], ["O", 0.8819, 0.9469, 0.7457], ["O", 0.7936, 0.3788, 0.7725], ["O", 0.4644, 0.9686, 0.6829], ["Mg", 0.8459, 0.3384, 0.6395], ["O", 0.1623, 0.5618, 0.7841], ["O", 0.8133, 0.6545, 0.6232], ["O", 0.339, 0.6743, 0.6236], ["Mg", 0.3471, 0.8331, 0.6467], ["O", 0.3284, 0.494, 0.6841], ["O", 0.6603, 0.5372, 0.8364], ["O", 0.0047, 0.5047, 0.9629], ["O", 0.0436, 0.3484, 0.8538], ["O", 0.6507, 0.3232, 0.9618], ["La", 0.7527, 0.3287, 0.7195], ["La", 0.0556, 0.3549, 0.9335], ["O", 0.0088, 0.4424, 0.7204], ["O", 0.9618, 0.6063, 0.8211], ["O", 0.3456, 0.6603, 0.9641], ["O", 0.891, 0.6031, 0.8844], ["O", 0.4409, 0.2183, 0.8384], ["La", 0.1205, 0.1399, 0.6578], ["O", 0.1956, 0.7125, 0.6751], ["Mg", 0.3075, 0.5009, 0.642], ["La", 0.2693, 0.504, 0.8654], ["Mg", 0.0966, 0.6828, 0.8769], ["O", 0.465, 0.9726, 0.9664], ["O", 0.6172, 0.5017, 0.9086], ["Mg", 0.4691, 0.4007, 0.8219], ["O", 0.9889, 0.9786, 0.6242], ["La", 0.0094, 0.7118, 0.6544], ["Mg", 0.2035, 0.5716, 0.6996], ["O", 0.2633, 0.7343, 0.8501], ["O", 0.2369, 0.2989, 0.8976], ["O", 0.509, 0.3709, 0.7826], ["Mg", 0.3296, 0.5267, 0.781], ["La", 0.2589, 0.1139, 0.8726], ["Mg", 0.8835, 0.9107, 0.7056], ["La", 0.1954, 0.7793, 0.8039], ["O", 0.7243, 0.2045, 0.8381], ["Mg", 0.9909, 0.8878, 0.7689], ["O", 0.1691, 0.8828, 0.8946], ["O", 0.6766, 0.3391, 0.6228], ["O", 0.6626, 0.8258, 0.6255], ["La", 0.6878, 0.9106, 0.7957], ["O", 0.1892, 0.8432, 0.6233], ["O", 0.3297, 0.4623, 0.8209], ["O", 0.5162, 0.5206, 0.9652], ["O", 0.1587, 0.5742, 0.9036], ["La", 0.7744, 0.5795, 0.7905], ["O", 0.6283, 0.4374, 0.6928], ["O", 0.3251, 0.1652, 0.6242], ["O", 0.8619, 0.8339, 0.8043], ["O", 0.3146, 0.172, 0.6881], ["O", 0.8455, 0.1866, 0.9637], ["La", 0.5035, 0.1964, 0.6569], ["O", 0.1464, 0.8282, 0.9649], ["La", 0.9747, 0.1951, 0.7431], ["O", 0.5185, 0.7027, 0.7671], ["O", 0.0211, 0.0295, 0.8541], ["La", 0.8244, 0.5159, 0.9322], ["La", 0.4111, 0.3222, 0.9355], ["O", 0.16, 0.3289, 0.6241], ["La", 0.7097, 0.0121, 0.6605], ["O", 0.938, 0.1077, 0.6926], ["La", 0.9568, 0.3787, 0.8109], ["La", 0.2613, 0.9389, 0.7123], ["La", 0.017, 0.9066, 0.9345], ["La", 0.6028, 0.7161, 0.9302], ["O", 0.681, 0.8093, 0.6913], ["O", 0.6786, 0.0874, 0.7458], ["O", 0.6814, 0.9062, 0.846], ["La", 0.8278, 0.7614, 0.8598], ["O", 0.8384, 0.169, 0.623], ["O", 0.9254, 0.1439, 0.7947], ["O", 0.2024, 0.3388, 0.9654], ["O", 0.9985, 0.5115, 0.6237], ["Mg", 0.0894, 0.6003, 0.7487], ["La", 0.4099, 0.371, 0.7172], ["La", 0.5621, 0.1728, 0.7865], ["O", 0.2836, 0.7314, 0.7305], ["O", 0.1619, 0.0306, 0.79], ["La", 0.6721, 0.3564, 0.8685], ["O", 0.4016, 0.1447, 0.7445], ["O", 0.5061, 0.0033, 0.6246], ["La", 0.6446, 0.6303, 0.6575], ["O", 0.8206, 0.8635, 0.9038], ["O", 0.3125, 0.1365, 0.9654], ["O", 0.676, 0.8651, 0.9659], ["O", 0.4904, 0.1653, 0.8972], ["La", 0.8695, 0.1262, 0.8693], ["O", 0.4773, 0.4939, 0.6243], ["La", 0.5365, 0.8428, 0.7279], ["O", 0.8353, 0.6932, 0.9628], ["O", 0.2357, 0.3336, 0.7538], ["O", 0.5172, 0.8772, 0.9054], ["La", 0.6393, 0.107, 0.9346]]}, "structure_after_r2scan": {"lattice_angstrom": [[9.228, 5.328, 0.0], [-9.228, 5.328, 0.0], [0.0, 0.0, 46.557]], "sites_fractional": [["Si", 0.0025, 0.5016, 0.5882], ["Si", 0.1722, 0.835, 0.5883], ["Si", 0.9968, 0.9936, 0.5896], ["Si", 0.1626, 0.3278, 0.5891], ["Si", 0.3346, 0.6667, 0.5882], ["Si", 0.3319, 0.1642, 0.5894], ["Si", 0.4956, 0.4954, 0.5881], ["Si", 0.6649, 0.829, 0.5899], ["Si", 0.5031, 0.0005, 0.5887], ["Si", 0.6685, 0.3341, 0.5879], ["Si", 0.8314, 0.6633, 0.5879], ["Si", 0.834, 0.1625, 0.5876], ["C", 0.1684, 0.6668, 0.5749], ["C", 0.3363, 0.0012, 0.5752], ["C", 0.1643, 0.1625, 0.5759], ["C", 0.3301, 0.4967, 0.5753], ["C", 0.5015, 0.833, 0.5754], ["C", 0.4992, 0.3311, 0.5755], ["C", 0.6641, 0.6634, 0.5755], ["C", 0.8318, 0.995, 0.5755], ["C", 0.6681, 0.1663, 0.575], ["C", 0.8346, 0.4995, 0.5746], ["C", 0.001, 0.8304, 0.5757], ["C", 0.9997, 0.3323, 0.5752], ["Si", 0.1668, 0.6666, 0.5345], ["Si", 0.3339, 0.0003, 0.5346], ["Si", 0.166, 0.1657, 0.535], ["Si", 0.3324, 0.4992, 0.5346], ["Si", 0.5005, 0.8335, 0.5347], ["Si", 0.4997, 0.3327, 0.5347], ["Si", 0.666, 0.6662, 0.5347], ["Si", 0.8328, 0.9987, 0.5348], ["Si", 0.6667, 0.1664, 0.5345], ["Si", 0.8336, 0.4999, 0.5343], ["Si", 0.0003, 0.8329, 0.5348], ["Si", 0.0001, 0.3333, 0.5346], ["C", 0.1667, 0.5, 0.5211], ["C", 0.3333, 0.8333, 0.5211], ["C", 0.1667, 1.0, 0.5211], ["C", 0.3333, 0.3333, 0.5211], ["C", 0.5, 0.6667, 0.5211], ["C", 0.5, 0.1667, 0.5211], ["C", 0.6667, 0.5, 0.5211], ["C", 0.8333, 0.8333, 0.5211], ["C", 0.6667, 1.0, 0.5211], ["C", 0.8333, 0.3333, 0.5211], ["C", 0.0, 0.6667, 0.5211], ["C", 0.0, 0.1667, 0.5211], ["Si", 0.1667, 0.5, 0.4805], ["Si", 0.3333, 0.8333, 0.4805], ["Si", 0.1667, 1.0, 0.4805], ["Si", 0.3333, 0.3333, 0.4805], ["Si", 0.5, 0.6667, 0.4805], ["Si", 0.5, 0.1667, 0.4805], ["Si", 0.6667, 0.5, 0.4805], ["Si", 0.8333, 0.8333, 0.4805], ["Si", 0.6667, 1.0, 0.4805], ["Si", 0.8333, 0.3333, 0.4805], ["Si", 0.0, 0.6667, 0.4805], ["Si", 0.0, 0.1667, 0.4805], ["C", 0.1667, 0.6667, 0.4669], ["C", 0.3333, 0.0, 0.4669], ["C", 0.1667, 0.1667, 0.4669], ["C", 0.3333, 0.5, 0.4669], ["C", 0.5, 0.8333, 0.4669], ["C", 0.5, 0.3333, 0.4669], ["C", 0.6667, 0.6667, 0.4669], ["C", 0.8333, 0.0, 0.4669], ["C", 0.6667, 0.1667, 0.4669], ["C", 0.8333, 0.5, 0.4669], ["C", 0.0, 0.8333, 0.4669], ["C", 0.0, 0.3333, 0.4669], ["Si", 0.1667, 0.6667, 0.4264], ["Si", 0.3333, 0.0, 0.4264], ["Si", 0.1667, 0.1667, 0.4264], ["Si", 0.3333, 0.5, 0.4264], ["Si", 0.5, 0.8333, 0.4264], ["Si", 0.5, 0.3333, 0.4264], ["Si", 0.6667, 0.6667, 0.4264], ["Si", 0.8333, 0.0, 0.4264], ["Si", 0.6667, 0.1667, 0.4264], ["Si", 0.8333, 0.5, 0.4264], ["Si", 0.0, 0.8333, 0.4264], ["Si", 0.0, 0.3333, 0.4264], ["C", 1.0, 0.5, 0.413], ["C", 0.1667, 0.8333, 0.413], ["C", 0.0, 0.0, 0.413], ["C", 0.1667, 0.3333, 0.413], ["C", 0.3333, 0.6667, 0.413], ["C", 0.3333, 0.1667, 0.413], ["C", 0.5, 0.5, 0.413], ["C", 0.6667, 0.8333, 0.413], ["C", 0.5, 1.0, 0.413], ["C", 0.6667, 0.3333, 0.413], ["C", 0.8333, 0.6667, 0.413], ["C", 0.8333, 0.1667, 0.413], ["Si", 1.0, 0.5, 0.3723], ["Si", 0.1667, 0.8333, 0.3723], ["Si", 0.0, 0.0, 0.3723], ["Si", 0.1667, 0.3333, 0.3723], ["Si", 0.3333, 0.6667, 0.3723], ["Si", 0.3333, 0.1667, 0.3723], ["Si", 0.5, 0.5, 0.3723], ["Si", 0.6667, 0.8333, 0.3723], ["Si", 0.5, 1.0, 0.3723], ["Si", 0.6667, 0.3333, 0.3723], ["Si", 0.8333, 0.6667, 0.3723], ["Si", 0.8333, 0.1667, 0.3723], ["C", 0.1667, 0.6667, 0.3587], ["C", 0.3333, 0.0, 0.3587], ["C", 0.1667, 0.1667, 0.3587], ["C", 0.3333, 0.5, 0.3587], ["C", 0.5, 0.8333, 0.3587], ["C", 0.5, 0.3333, 0.3587], ["C", 0.6667, 0.6667, 0.3587], ["C", 0.8333, 0.0, 0.3587], ["C", 0.6667, 0.1667, 0.3587], ["C", 0.8333, 0.5, 0.3587], ["C", 0.0, 0.8333, 0.3587], ["C", 0.0, 0.3333, 0.3587], ["H", 0.1667, 0.6667, 0.3358], ["H", 0.3333, 0.0, 0.3358], ["H", 0.1667, 0.1667, 0.3358], ["H", 0.3333, 0.5, 0.3358], ["H", 0.5, 0.8333, 0.3358], ["H", 0.5, 0.3333, 0.3358], ["H", 0.6667, 0.6667, 0.3358], ["H", 0.8333, 0.0, 0.3358], ["H", 0.6667, 0.1667, 0.3358], ["H", 0.8333, 0.5, 0.3358], ["H", 0.0, 0.8333, 0.3358], ["H", 0.0, 0.3333, 0.3358], ["Si", 0.0043, 0.502, 0.9988], ["Si", 0.1629, 0.8321, 0.9993], ["Si", 0.9971, 0.005, 0.0019], ["Si", 0.1746, 0.334, 0.0006], ["Si", 0.3357, 0.6643, 0.0002], ["Si", 0.326, 0.1599, 0.0001], ["Si", 0.5028, 0.5064, 0.9996], ["Si", 0.6668, 0.8447, 0.0011], ["Si", 0.4895, 0.9927, 0.0006], ["Si", 0.6637, 0.3313, 0.998], ["Si", 0.8326, 0.6763, 0.9992], ["Si", 0.8393, 0.1721, 0.9999], ["C", 0.1675, 0.6678, 0.0127], ["C", 0.3282, 0.9974, 0.0141], ["C", 0.1664, 0.1665, 0.0147], ["C", 0.3365, 0.5008, 0.0143], ["C", 0.4969, 0.8328, 0.0146], ["C", 0.4981, 0.333, 0.0116], ["C", 0.6674, 0.6734, 0.0132], ["C", 0.8335, 0.0056, 0.015], ["C", 0.6646, 0.1653, 0.0117], ["C", 0.8329, 0.5026, 0.0107], ["C", 0.9996, 0.8362, 0.0134], ["C", 0.0053, 0.3376, 0.0131], ["Si", 0.1669, 0.6668, 0.0536], ["Si", 0.3319, 0.999, 0.0542], ["Si", 0.1668, 0.1666, 0.0545], ["Si", 0.334, 0.5001, 0.0542], ["Si", 0.4992, 0.8329, 0.0544], ["Si", 0.4994, 0.3329, 0.0533], ["Si", 0.6668, 0.668, 0.0539], ["Si", 0.8332, 0.0012, 0.0547], ["Si", 0.666, 0.1661, 0.0533], ["Si", 0.8331, 0.5004, 0.053], ["Si", 1.0, 0.8336, 0.054], ["Si", 0.0013, 0.3342, 0.0538], ["C", 0.1667, 0.5, 0.0675], ["C", 0.3333, 0.8333, 0.0675], ["C", 0.1667, 1.0, 0.0675], ["C", 0.3333, 0.3333, 0.0675], ["C", 0.5, 0.6667, 0.0675], ["C", 0.5, 0.1667, 0.0675], ["C", 0.6667, 0.5, 0.0675], ["C", 0.8333, 0.8333, 0.0675], ["C", 0.6667, 1.0, 0.0675], ["C", 0.8333, 0.3333, 0.0675], ["C", 0.0, 0.6667, 0.0675], ["C", 0.0, 0.1667, 0.0675], ["Si", 0.1667, 0.5, 0.1082], ["Si", 0.3333, 0.8333, 0.1082], ["Si", 0.1667, 1.0, 0.1082], ["Si", 0.3333, 0.3333, 0.1082], ["Si", 0.5, 0.6667, 0.1082], ["Si", 0.5, 0.1667, 0.1082], ["Si", 0.6667, 0.5, 0.1082], ["Si", 0.8333, 0.8333, 0.1082], ["Si", 0.6667, 1.0, 0.1082], ["Si", 0.8333, 0.3333, 0.1082], ["Si", 0.0, 0.6667, 0.1082], ["Si", 0.0, 0.1667, 0.1082], ["C", 0.1667, 0.6667, 0.1217], ["C", 0.3333, 0.0, 0.1217], ["C", 0.1667, 0.1667, 0.1217], ["C", 0.3333, 0.5, 0.1217], ["C", 0.5, 0.8333, 0.1217], ["C", 0.5, 0.3333, 0.1217], ["C", 0.6667, 0.6667, 0.1217], ["C", 0.8333, 0.0, 0.1217], ["C", 0.6667, 0.1667, 0.1217], ["C", 0.8333, 0.5, 0.1217], ["C", 0.0, 0.8333, 0.1217], ["C", 0.0, 0.3333, 0.1217], ["Si", 0.1667, 0.6667, 0.1623], ["Si", 0.3333, 0.0, 0.1623], ["Si", 0.1667, 0.1667, 0.1623], ["Si", 0.3333, 0.5, 0.1623], ["Si", 0.5, 0.8333, 0.1623], ["Si", 0.5, 0.3333, 0.1623], ["Si", 0.6667, 0.6667, 0.1623], ["Si", 0.8333, 0.0, 0.1623], ["Si", 0.6667, 0.1667, 0.1623], ["Si", 0.8333, 0.5, 0.1623], ["Si", 0.0, 0.8333, 0.1623], ["Si", 0.0, 0.3333, 0.1623], ["C", 1.0, 0.5, 0.1756], ["C", 0.1667, 0.8333, 0.1756], ["C", 0.0, 0.0, 0.1756], ["C", 0.1667, 0.3333, 0.1756], ["C", 0.3333, 0.6667, 0.1756], ["C", 0.3333, 0.1667, 0.1756], ["C", 0.5, 0.5, 0.1756], ["C", 0.6667, 0.8333, 0.1756], ["C", 0.5, 1.0, 0.1756], ["C", 0.6667, 0.3333, 0.1756], ["C", 0.8333, 0.6667, 0.1756], ["C", 0.8333, 0.1667, 0.1756], ["Si", 1.0, 0.5, 0.2163], ["Si", 0.1667, 0.8333, 0.2163], ["Si", 0.0, 0.0, 0.2163], ["Si", 0.1667, 0.3333, 0.2163], ["Si", 0.3333, 0.6667, 0.2163], ["Si", 0.3333, 0.1667, 0.2163], ["Si", 0.5, 0.5, 0.2163], ["Si", 0.6667, 0.8333, 0.2163], ["Si", 0.5, 1.0, 0.2163], ["Si", 0.6667, 0.3333, 0.2163], ["Si", 0.8333, 0.6667, 0.2163], ["Si", 0.8333, 0.1667, 0.2163], ["C", 0.1667, 0.6667, 0.2299], ["C", 0.3333, 0.0, 0.2299], ["C", 0.1667, 0.1667, 0.2299], ["C", 0.3333, 0.5, 0.2299], ["C", 0.5, 0.8333, 0.2299], ["C", 0.5, 0.3333, 0.2299], ["C", 0.6667, 0.6667, 0.2299], ["C", 0.8333, 0.0, 0.2299], ["C", 0.6667, 0.1667, 0.2299], ["C", 0.8333, 0.5, 0.2299], ["C", 0.0, 0.8333, 0.2299], ["C", 0.0, 0.3333, 0.2299], ["H", 0.1667, 0.6667, 0.2529], ["H", 0.3333, 0.0, 0.2529], ["H", 0.1667, 0.1667, 0.2529], ["H", 0.3333, 0.5, 0.2529], ["H", 0.5, 0.8333, 0.2529], ["H", 0.5, 0.3333, 0.2529], ["H", 0.6667, 0.6667, 0.2529], ["H", 0.8333, 0.0, 0.2529], ["H", 0.6667, 0.1667, 0.2529], ["H", 0.8333, 0.5, 0.2529], ["H", 0.0, 0.8333, 0.2529], ["H", 0.0, 0.3333, 0.2529], ["O", 0.9877, 0.0147, 0.9671], ["Mg", 0.0505, 0.0047, 0.813], ["La", 0.5163, 0.9057, 0.8572], ["O", 0.0557, 0.8777, 0.6882], ["O", 0.7572, 0.2422, 0.6751], ["O", 0.839, 0.221, 0.9018], ["Mg", 0.3394, 0.1689, 0.7705], ["O", 0.4974, 0.8962, 0.8048], ["La", 0.3016, 0.7731, 0.9319], ["O", 0.0335, 0.6811, 0.7633], ["O", 0.9205, 0.9236, 0.7453], ["O", 0.8411, 0.3439, 0.7727], ["O", 0.4795, 0.9574, 0.6819], ["Mg", 0.8473, 0.3318, 0.639], ["O", 0.191, 0.5199, 0.7839], ["O", 0.8236, 0.6568, 0.6233], ["O", 0.3392, 0.6683, 0.6233], ["Mg", 0.3548, 0.8286, 0.6458], ["O", 0.3466, 0.4943, 0.6831], ["O", 0.6933, 0.4941, 0.8376], ["O", 0.0114, 0.5025, 0.9629], ["O", 0.0785, 0.3137, 0.857], ["O", 0.6596, 0.3255, 0.9617], ["La", 0.7768, 0.3313, 0.7188], ["La", 0.0604, 0.3478, 0.9332], ["O", 0.0249, 0.4249, 0.718], ["O", 0.0085, 0.5739, 0.8266], ["O", 0.3418, 0.6546, 0.9654], ["O", 0.9185, 0.5675, 0.8869], ["O", 0.4794, 0.1712, 0.8379], ["La", 0.1334, 0.1341, 0.658], ["O", 0.2086, 0.7091, 0.6755], ["Mg", 0.3131, 0.4968, 0.641], ["La", 0.3065, 0.4665, 0.8672], ["Mg", 0.1205, 0.6372, 0.8717], ["O", 0.4609, 0.9717, 0.9658], ["O", 0.6407, 0.5299, 0.9061], ["Mg", 0.5033, 0.355, 0.8216], ["O", 0.9895, 0.9821, 0.6247], ["La", 0.0162, 0.6994, 0.6544], ["Mg", 0.2142, 0.562, 0.6981], ["O", 0.3037, 0.6866, 0.8473], ["O", 0.2406, 0.2284, 0.9016], ["O", 0.5475, 0.3318, 0.7821], ["Mg", 0.3551, 0.4798, 0.7823], ["La", 0.2922, 0.0789, 0.8708], ["Mg", 0.8987, 0.8949, 0.7048], ["La", 0.2332, 0.7426, 0.803], ["O", 0.7608, 0.171, 0.8374], ["Mg", 0.018, 0.8504, 0.7681], ["O", 0.2153, 0.8484, 0.8882], ["O", 0.6788, 0.3388, 0.6233], ["O", 0.6621, 0.8199, 0.6255], ["La", 0.7164, 0.8665, 0.7952], ["O", 0.191, 0.8397, 0.6236], ["O", 0.3573, 0.4104, 0.8221], ["O", 0.5187, 0.5204, 0.9644], ["O", 0.199, 0.5518, 0.9021], ["La", 0.8156, 0.5406, 0.7934], ["O", 0.6494, 0.4381, 0.6945], ["O", 0.3314, 0.1633, 0.6247], ["O", 0.8882, 0.792, 0.8036], ["O", 0.3325, 0.1728, 0.69], ["O", 0.8559, 0.1906, 0.9649], ["La", 0.5107, 0.1865, 0.657], ["O", 0.149, 0.8235, 0.9634], ["La", 0.9823, 0.1617, 0.7446], ["O", 0.5362, 0.6529, 0.7645], ["O", 0.0505, 0.9852, 0.8534], ["La", 0.843, 0.5334, 0.9351], ["La", 0.4465, 0.3228, 0.9346], ["O", 0.1611, 0.3239, 0.6247], ["La", 0.7215, 0.0039, 0.6605], ["O", 0.9457, 0.092, 0.6932], ["La", 0.9981, 0.339, 0.8134], ["La", 0.2795, 0.9183, 0.7117], ["La", 0.0902, 0.9699, 0.9346], ["La", 0.6453, 0.731, 0.9313], ["O", 0.6934, 0.7952, 0.6913], ["O", 0.7089, 0.0345, 0.7512], ["O", 0.7033, 0.8563, 0.8466], ["La", 0.8453, 0.7205, 0.8635], ["O", 0.8368, 0.1629, 0.6229], ["O", 0.9528, 0.1033, 0.7963], ["O", 0.1966, 0.3313, 0.9659], ["O", 0.001, 0.5056, 0.6237], ["Mg", 0.1074, 0.5591, 0.75], ["La", 0.4283, 0.3812, 0.7164], ["La", 0.6028, 0.1352, 0.7866], ["O", 0.2959, 0.7056, 0.7312], ["O", 0.1926, 0.9907, 0.789], ["La", 0.7147, 0.3198, 0.8692], ["O", 0.4356, 0.0872, 0.7459], ["O", 0.5085, 0.0016, 0.6243], ["La", 0.6498, 0.6215, 0.6561], ["O", 0.8712, 0.8728, 0.9041], ["O", 0.3079, 0.1379, 0.965], ["O", 0.6696, 0.8764, 0.9668], ["O", 0.5232, 0.181, 0.9012], ["La", 0.8994, 0.0791, 0.8709], ["O", 0.4801, 0.4896, 0.6238], ["La", 0.5458, 0.8109, 0.7294], ["O", 0.8332, 0.6966, 0.9635], ["O", 0.2643, 0.2949, 0.7547], ["O", 0.5415, 0.8678, 0.9061], ["La", 0.6528, 0.0941, 0.9366]]}, "definitions": "The barrier for holes is the channel's valence edge less the insulator's, and that for electrons is the insulator's conduction edge less the channel's. By our own rule, the glass's valence edge passes over one filled level for every 20 anions, which in oxides usually puts it 0.2 to 0.7 eV under the highest, and with nitrogen can put it further. Its conduction edge passes over up to as many empty levels that are spread over fewer than ten atoms.", "run_times": ["r²SCAN and HSE06 on the channel's crystal (8 atoms): 8 s on 16 vCPUs (Intel Xeon).", "melt, quench and vibrations of the glass with PET-MAD, 6 runs (101 atoms): 1,826 to 1,907 s each on 4 vCPUs (AMD EPYC).", "r²SCAN relaxation of the glass in the DFT code, 6 runs (101 atoms): 114 to 884 s each on 16 vCPUs (AMD EPYC, Intel Xeon).", "levels of the glass in the DFT code, once with HSE06 and twice with dielectric-dependent PBE0, 6 runs (101 atoms): 288 to 979 s each on 16 vCPUs (AMD EPYC, Intel Xeon).", "melt and quench of the insulator on the channel with PET-MAD, 10 runs (274 atoms): 724 to 2,111 s each on 16 vCPUs (AMD EPYC, Intel Xeon).", "r²SCAN relaxation of the stack in the DFT code, 10 runs (370 atoms): 243 to 831 s each on 16 vCPUs (AMD EPYC, Intel Xeon)."]}